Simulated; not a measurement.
{"formula": "La2Au3Al4Sn", "space_group": "P-4m2", "property": "electric field gradients and quadrupole couplings", "method": {"name": "r²SCAN", "program": "dft", "known_error": "These runs use's own PAW data, which differ from the ground state's."}, "notes": ["The gradients are for atoms at rest. Vzz is the tensor's principal value of largest size. A coupling is the size of eQVzz/h, for the isotope's tabulated quadrupole moment Q (Stone, IAEA, INDC(NDS)-0833, 2021). A site's number counts its element's sites in the structure's order.", "Spin–orbit coupling is left out, which can move the gradients at and beside Au and Sn. In our tests it moved some heavy elements' by next to nothing, and Bi's in Bi₂Se₃ by over half."], "caution": "Some of these results are doubtful; see the notes after them.", "values": {"sites": {"La": {"Vzz_1e21_V_per_m2": 6.66, "asymmetry": 0.7, "isotope": "139La", "quadrupole_coupling_size_MHz": 33.2, "highest_NQR_line_MHz": 6.73}, "Au1": {"Vzz_1e21_V_per_m2": -25.1, "asymmetry": 0.0, "Vzz_axis": "along c", "isotope": "197Au", "quadrupole_coupling_size_MHz": 332, "highest_NQR_line_MHz": 166}, "Au2": {"Vzz_1e21_V_per_m2": 4.34, "asymmetry": 0.21, "Vzz_axis": "along c (towards a neighbouring Al)", "isotope": "197Au", "quadrupole_coupling_size_MHz": 57.5, "highest_NQR_line_MHz": 28.9}, "Al1": {"Vzz_1e21_V_per_m2": -0.9, "asymmetry": 0.0, "isotope": "27Al", "quadrupole_coupling_size_MHz": 3.19, "highest_NQR_line_MHz": 0.956}, "Al2": {"Vzz_1e21_V_per_m2": -0.9, "asymmetry": 0.0, "isotope": "27Al", "quadrupole_coupling_size_MHz": 3.18, "highest_NQR_line_MHz": 0.955}, "Al3": {"Vzz_1e21_V_per_m2": 1.12, "asymmetry": 0.66, "isotope": "27Al", "quadrupole_coupling_size_MHz": 3.96, "highest_NQR_line_MHz": 1.11}, "Sn": {"Vzz_1e21_V_per_m2": -19.1, "asymmetry": 0.0}}}, "structure": {"cell": {"a": 4.469, "c": 10.702}, "sites": [["La", "2g", 0, 0.5, 0.2563], ["Au", "1a", 0, 0, 0], ["Au", "2g", 0, 0.5, 0.6229], ["Al", "1c", 0.5, 0.5, 0.5], ["Al", "1d", 0, 0, 0.5], ["Al", "2g", 0, 0.5, 0.8543], ["Sn", "1b", 0.5, 0.5, 0]], "relaxed_in": "r²SCAN", "starting_structure": "a calculated one from the Alexandria database"}, "ground_state": {"method": "r²SCAN", "program": "dft", "energy_above_hull_meV_per_atom": 11, "magnetic_order": "none"}, "notes_on_the_results": {"notes": ["By Löwdin's projections in the DFT code, Au1's d orbitals hold 9.59 electrons, and dxy + dx²−y² − (dxz + dyz)/2 − dz² is +0.02, with z along the axis of Vzz; Au2's d orbitals hold 9.52 electrons, and dxy + dx²−y² − (dxz + dyz)/2 − dz² is +0.01, with z along the axis of Vzz. These counts move charge from anions to cations, so they compare only between sites with like neighbours, and to about 0.03 electron. A positive imbalance makes Vzz more positive, but uneven p orbitals, which aren't counted, often outweigh it.", "The gradient at Au1 and Au2 is less sure than the known error says. Those of linear gold(I) were 11 to 38% too small, and those of square-planar gold(III) up to 1.9 mm/s off, most of all where the measured one is near zero.", "At La, Al1, Al2, Al3 and Sn, a coarser mesh of k-points may change the gradient by up to a quarter, or by 0.04 × 10²¹ V/m² where it is small."]}, "run_times": {"this_property": ["r²SCAN single point with electric field gradients (10 atoms, 1,960 k-points): 2.1 min on 4 vCPUs (Intel Xeon).", "r²SCAN single point with electric field gradients on a coarser k-mesh as a check (10 atoms, 864 k-points): 58 s on 4 vCPUs (Intel Xeon).", "r²SCAN single point (10 atoms, 384 k-points): 36 s on 4 vCPUs (AMD EPYC).", "Together these used 15 vCPU-minutes."]}}